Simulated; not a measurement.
{"formula": "Cu8As", "space_group": "I4/mmm", "property": "plasma frequency and Fermi velocity", "method": {"name": "r²SCAN", "program": "The DFT code and BoltzTraP2 26.3.1", "known_error": "In our tests on 28 metals, its plasma frequencies missed the measured ones by 13% in the median and were mostly too high, most of all in the magnets Fe and FeSn, at 1.7 and 2.6 times the measured."}, "notes": ["BoltzTraP2 interpolated the bands from 457 irreducible k-points. The sums over the Fermi surface are at 300 K, without spin–orbit coupling. The plasma frequency is Drude's, unscreened. All electrons are taken to have one mean free path λ, which isn't calculated. Correlations that make electrons heavier are left out."], "structure": {"cell": {"a": 7.694, "c": 3.646}, "sites": [["Cu", "8h", 0.3304, 0.3304, 0], ["Cu", "8i", 0.3368, 0, 0], ["As", "2a", 0, 0, 0]], "relaxed_in": "r²SCAN", "starting_structure": "a calculated one from the Alexandria database"}, "values": {"plasma_frequency_eV": 6.19, "rms_fermi_velocity_1e5_m_per_s": 7.59, "resistivity_times_mean_free_path_1e-16_ohm_m2": 10.1, "lowest_plasma_frequency_eV": 6.05, "highest_plasma_frequency_eV": 6.46, "resistivity_times_mean_free_path_along_best_axis_1e-16_ohm_m2": 9.26, "resistivity_times_mean_free_path_along_worst_axis_1e-16_ohm_m2": 10.6}, "ground_state": {"method": "r²SCAN", "program": "dft", "energy_above_hull_meV_per_atom": 28, "magnetic_order": "none"}, "notes_on_the_results": {"notes": ["The plasma frequency is 6.05 eV in the ab plane and 6.46 along c, with a root mean square of 6.19. On their own k-mesh, these sums have 0.31 states per eV and atom at the Fermi level.", "The resistivity times λ is 10.6 × 10⁻¹⁶ Ω m² in the ab plane and 9.26 along c, with a harmonic mean of 10.1."]}, "run_times": {"this_property": ["r²SCAN single point with band energies (9 atoms, 375 k-points, bands at 78 k-points): 17 s on 4 vCPUs (AMD EPYC).", "r²SCAN single point with band energies, 4 runs (9 atoms, 375 k-points): from 7 s (bands at 210 k-points) to 15 s (bands at 457 k-points) on 16 vCPUs (AMD EPYC), summing to 48 s.", "BoltzTraP2, band interpolation and Boltzmann transport, 3 runs (9 atoms, 4 bands): from 16 s (78 irreducible k-points) to 20 s (457 irreducible k-points) on 4 vCPUs (Intel Xeon), summing to 52 s.", "Together these used 17 vCPU-minutes."]}}